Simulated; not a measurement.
{"formula": "Ti6Mn5Au", "space_group": "Immm", "property": "relaxed structure and formation energy", "method": {"name": "r²SCAN", "program": "our DFT code", "known_error": "On magnetic metals in our tests, it missed measured formation enthalpies by 0.08 eV per atom and volumes by 2% on average. Its competing phases and elements may have used any of our builds. Put on one zero, their energies agreed within 0.13 meV per atom in nine of ten, but about one magnetic run in fifty ended in another state."}, "notes": ["A learned potential took the relaxation's first steps, and DFT finished it. No distortion of lower symmetry was looked for, except any that an order of spins or orbitals brings, so the crystal may be unstable against one.", "In our tests the cohesive energies of 22 transition metals missed by 0.4 eV per atom on average, and a compound carries its elements' errors in proportion.", "The states at the Fermi level are averaged over about 0.1 eV.", "A label such as Ti1 counts that element's sites, in the structure's order.", "The formation energy is relative to ω-Ti (lower in r²SCAN than its usual form), antiferromagnetic δ-Mn (lower in r²SCAN than its usual form) and fcc Au.", "Our list of phases has no other structure of this formula, so none was compared.", "r²SCAN can give a metal moments that are too large, or that the real one lacks, and can choose the wrong order.", "r²SCAN's large moments on Mn made several metals' volumes over 5% too large in our tests."], "structure": {"cell": {"a": 4.363, "b": 6.29, "c": 13.145}, "sites": [["Ti", "4g", 0, 0.23, 0], ["Ti", "8l", 0, 0.2577, 0.33], ["Mn", "2b", 0, 0.5, 0.5], ["Mn", "4i", 0, 0, 0.1684], ["Mn", "4j", 0.5, 0, 0.3303], ["Au", "2c", 0.5, 0.5, 0]], "relaxed_in": "r²SCAN", "before_relaxation": {"source": "a guess, made by putting other elements into another crystal's structure, and relaxing or resizing it with learned potentials", "space_group": "Immm", "cell": {"a": 4.29, "b": 6.096, "c": 12.674}, "sites": [["Ti", "4g", 0, 0.2289, 0], ["Ti", "8l", 0, 0.2599, 0.3257], ["Mn", "2b", 0, 0.5, 0.5], ["Mn", "4i", 0, 0, 0.1659], ["Mn", "4j", 0.5, 0, 0.3344], ["Au", "2c", 0.5, 0.5, 0]]}}, "values": {"formation_energy_eV_per_atom": -0.179, "energy_above_hull_meV_per_atom": 37, "cohesive_energy_eV_per_atom": 4.15, "band_gap_eV": 0.0, "states_at_fermi_level_per_eV_per_atom": 0.9, "unenhanced_sommerfeld_coefficient_mJ_per_K2_per_mol_of_atoms": 2.12, "density_g_per_cm3": 6.99, "volume_Å3_per_atom": 15.03, "magnetic_order": "ferrimagnetic", "kind_of_order_is_decided_in_this_method": true, "net_moment_μB_per_formula_unit": 6.23, "formation_energy_with_spin_orbit_eV_per_atom": -0.19, "band_gap_with_spin_orbit_eV": 0.0, "states_at_fermi_level_with_spin_orbit_per_eV_per_atom": 0.88, "dimensions_of_bonding": 3, "is_polar": false, "nearest_neighbours_Å": {"Ti–Mn": 2.6, "Ti–Au": 2.76}, "neighbours": {"Ti1": "6 Mn (2 at 2.62, 2 at 2.64 and 2 at 2.80 Å), 2 Au at 2.76 Å and 6 Ti (1 at 2.89, 4 at 3.12 and 1 at 3.40 Å)", "Ti2": "7 Mn at 2.60 to 2.72 Å, 1 Au at 2.76 Å and 6 Ti at 3.03 to 3.24 Å", "Mn1": "8 Ti (4 at 2.62 and 4 at 2.70 Å), 4 Mn at 3.11 Å and 2 Au at 3.15 Å", "Mn2": "8 Ti (2 at 2.64, 4 at 2.66 and 2 at 2.67 Å) and 6 Mn (2 at 3.05, 2 at 3.11 and 2 at 3.15 Å)", "Mn3": "8 Ti (2 at 2.60, 4 at 2.72 and 2 at 2.80 Å), 4 Mn (2 at 3.05 and 2 at 3.15 Å) and 2 Au at 3.12 Å", "Au": "8 Ti at 2.76 Å and 6 Mn (4 at 3.12 and 2 at 3.15 Å)"}, "lowest_mixture_of_other_formulas": [{"formula": "TiMn2", "space_group": "P6_3/mmc", "share_of_atoms": 0.5, "formation_energy_eV_per_atom": -0.134, "structure_is_from": "the Materials Project"}, {"formula": "Ti3Au", "space_group": "Pm-3n", "share_of_atoms": 0.333, "formation_energy_eV_per_atom": -0.387, "structure_is_from": "the Materials Project"}, {"formula": "TiMn", "space_group": "Pm-3m", "share_of_atoms": 0.167, "formation_energy_eV_per_atom": -0.124, "structure_is_by_analogy": true}], "energy_above_that_mixture_meV_per_atom": 37}, "notes_on_the_results": {"notes": ["The values with spin–orbit coupling rest on a further run, with no atom moved and the spins started along c. All the others leave it out. In our tests on six compounds, our DFT code and VASP differed by 0.01 eV per atom on average in the coupling's effect on the formation energy. The coupling's change in the states at the Fermi level is only rough, above all near a band's edge, since its tetrahedra aren't corrected for the bands' curvature.", "The hull is built from a list of measured and predicted phases of these elements, in the same method. Most of those were relaxed by a learned potential and then loosely by DFT, which in a few left the potential's cell as it was. Where a further search of such a phase's structure and magnetic order ended lower and lowers the hull, that result counts."]}, "run_times": {"relaxation_and_ground_state": ["The learned potential PET-OMat, first guess at the structure, which DFT may not use (12 atoms): 11 s on 4 vCPUs (AMD EPYC).", "Our DFT code, r²SCAN single point (12 atoms, 72 k-points, spin-polarised): 48 s on 4 vCPUs (AMD EPYC).", "Our DFT code, r²SCAN single point, 12 runs (spin-polarised, light settings): from 21 s (12 atoms, 243 k-points) to 9.4 min (24 atoms, 216 k-points) on 16 vCPUs (AMD EPYC), summing to 41 min.", "Our DFT code, r²SCAN single point, 2 runs (24 atoms, 160 k-points, spin-polarised, light settings): 5.0 to 5.3 min each on 32 vCPUs (AMD EPYC).", "Our DFT code, r²SCAN relaxation, 7 runs (spin-polarised): from 28 s (12 atoms, 243 k-points, 7 steps) to 64 s (24 atoms, 120 k-points, 6 steps) on 16 vCPUs (AMD EPYC), summing to 5.0 min.", "Our DFT code, r²SCAN single point, 2 runs: 15 s (12 atoms, 320 k-points, light settings) and 24 s (24 atoms, 30 k-points, spin-polarised) on 4 vCPUs (AMD EPYC).", "Our DFT code, r²SCAN single point, 28 runs (spin-polarised): from 11 s (12 atoms, 243 k-points, light settings) to 3.0 min (24 atoms, 240 k-points, light settings) on 16 vCPUs (AMD EPYC), summing to 16 min.", "Our DFT code, r²SCAN single point, with its SCF unconverged, 2 runs (24 atoms, 160 k-points, spin-polarised, light settings): 4.6 to 5.2 min each on 16 vCPUs (AMD EPYC).", "Our DFT code, r²SCAN relaxation (24 atoms, 135 k-points, spin-polarised, 8 steps): 6.8 min on 16 vCPUs (AMD EPYC).", "Our DFT code, r²SCAN single point with band energies (12 atoms, 480 k-points, bands at 220 k-points, spin-polarised): 37 s on 16 vCPUs (AMD EPYC).", "Our DFT code, r²SCAN single point with density of states (12 atoms, 135 k-points, 1,080-point k-mesh for the density of states, spin-polarised): 24 s on 16 vCPUs (AMD EPYC).", "Our DFT code, r²SCAN+SOC single point with density of states (12 atoms, 135 k-points, 1,080-point k-mesh for the density of states): 69 s on 16 vCPUs (AMD EPYC).", "Together these used 27 vCPU-hours."]}}